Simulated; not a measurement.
{"formula": "RbI", "space_group": "Fm-3m", "property": "the electronic and static permittivities, Born charges and optical vibrations at Γ", "method": {"name": "the dielectric response, starting from the crystal as relaxed in r²SCAN+D3", "program": "our DFT code", "run_in": "r²SCAN+D3", "as_run": ["Our DFT code calculated the response to a field and the vibrations at Γ by perturbation theory in r²SCAN+D3, for the relaxed crystal."], "by_quantity": ["birefringence: r²SCAN+D3, of the electrons alone, at long wavelengths; in size", "refractive index: r²SCAN+D3, of the electrons alone, at long wavelengths"], "in_general": "Perturbation theory gives the electronic permittivity and, except in most magnets, the Born charges. Where it can't take the ground state's functional, another stands in. Harmonic vibrations give the ions' part. Against measurements, r²SCAN's electronic permittivity was typically 5% off (HSE06's 2%), at worst 31% high or 66% low, and the top frequency 3%. Across 120 crystals, r²SCAN's static permittivity was typically 4% off below 20, and 21% above. Our DFT code gives the electrons' response and force constants. A repeat uses VASP. Our own scripts take slopes where runs give only forces or Berry phases, impose symmetry and sum rules, find the modes, and apply Gonze and Lee's formulas."}, "notes": ["Our DFT code calculated the response to a field and the vibrations at Γ by perturbation theory in r²SCAN+D3, for the relaxed crystal."], "structure": {"cell": {"a": 7.327}, "sites": [["Rb", "4a", 0, 0, 0], ["I", "4b", 0.5, 0.5, 0.5]], "relaxed_in": "r²SCAN+D3", "starting_structure": "a measured one from the Crystallography Open Database"}, "values": {"electronic_permittivity": 2.69, "static_permittivity": 4.6, "refractive_index": 1.639, "birefringence": 0, "lowest_optical_vibration_at_Γ_in_cm⁻¹": 80, "highest_vibration_at_Γ_without_the_longitudinal_shift_in_cm⁻¹": 80, "highest_vibration_at_Γ_with_the_longitudinal_shift_in_cm⁻¹": 105}, "notes_on_the_results": {"notes": ["Electronic permittivity ε∞, with the ions held: 2.69. Well below the gap and above the vibrations, the mean gives a refractive index of 1.639.", "Born charges in e, as means over directions: Rb +1.13, I −1.13.", "Static permittivity, with the ions free and the cell held: 4.64. The ions' part comes from the vibration at 80 cm⁻¹, whose kinetic energy is 60% Rb and 40% I.", "Optical vibrations at Γ, without the longitudinal shift, in cm⁻¹: 80* (×3). Those marked * are infrared-active. With the field that a long polar wave brings, the highest frequency in any direction is 105 cm⁻¹."]}, "run_times": {"this_calculation": ["Our DFT code, r²SCAN+D3 DFPT Γ-point phonons, permittivity and Born charges with their ground state (2 atoms, 5×5×5 k-mesh, 6×6×6 k-mesh for the field's response in a reduced basis): 2.1 min on 4 vCPUs (Intel Xeon)."]}}